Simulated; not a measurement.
{"formula": "AgScSe2", "space_group": "R3m", "property": "spin–orbit splittings at the band edges", "method": {"name": "r²SCAN with spin–orbit coupling", "program": "dft", "known_error": "In our tests on 11 semiconductors with no atom heavier than tellurium, r²SCAN's split-off energies were typically 5% under the measured ones (in Carrier and Wei, arXiv:cond-mat/0403409), while its gaps are usually too narrow, and its spin splittings have had only one test against measurement (Sakano et al., arXiv:1205.3005)."}, "notes": ["The bands, and so the gap, were made self-consistent with spin–orbit coupling, with no atom moved.", "Coordinates of k are in the reciprocal axes of the conventional cell.", "The remaining notes are on the crystal's structure and ground state.", "r²SCAN puts Cu's and Ag's filled d levels too high, so such a compound's gap is typically 0.6 to 1.1 eV too narrow, and can close."], "caution": "The crystal's structure or ground state is in some doubt; see the notes after the results.", "structure": {"cell": {"a": 3.925, "c": 21.397}, "sites": [["Ag", "3a", 0, 0, 0], ["Sc", "3a", 0, 0, 0.1481], ["Se", "3a", 0, 0, 0.407], ["Se", "3a", 0, 0, 0.8811]], "relaxed_in": "r²SCAN", "starting_structure": "a guess, made by putting other elements into another crystal's structure, and relaxing or resizing it with learned potentials"}, "values": {"r²SCAN_gap_without_the_coupling_eV": 1.18, "r²SCAN_gap_with_the_coupling_eV": 1.05, "valence_top_at": "Γ", "conduction_bottom_at": "zone-boundary point k = (0, 0.5, 1)", "valence_spin_splitting_meV": 0, "valence_spin_splitting_coefficient_α_eV_Å": 0.09, "conduction_spin_splitting_meV": 0, "conduction_spin_splitting_coefficient_α_eV_Å": 0.06}, "ground_state": {"method": "r²SCAN", "program": "dft", "energy_above_hull_meV_per_atom": 8, "magnetic_order": "none"}, "notes_on_the_results": {"notes": ["Without the coupling, neither edge is a threefold level that lies clear of the other bands, so no split-off energy is given.", "Spins at the valence edge: the band's two branches lie within 1 meV of each other. Near Γ they part by 2αk, with a linear coefficient α of 0.09 eV Å along [0 0 1] and next to nothing across it. The two branches carry next to no spin.", "Spins at the conduction edge: the band's two branches lie within 1 meV of each other. Near the zone-boundary point k = (0, 0.5, 1) they part by 2αk, with a linear coefficient α of 0.06 eV Å along [1 0 0], under 0.05 roughly along [2 3 −1], and next to nothing at right angles to both. The spins mix Rashba's pattern with Dresselhaus's. Their component along any one axis makes up at most 88% of their squared length, with each direction of k weighted by its splitting squared. Rashba's pattern makes up 75% of the spins' squared length, with the same weights.", "The remaining notes are on the crystal's structure and ground state.", "Another structure of this formula, one from the Materials Project in space group P-3m1, lies 8 meV per atom below the crystal."]}, "run_times": {"this_property": ["r²SCAN+SOC single point with band energies (4 atoms, 108 k-points, with a search for the band edges over many further k-points): 8 s on 16 vCPUs (AMD EPYC)."]}}